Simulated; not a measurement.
{"formula": "Am6ZrO12", "space_group": "R-3", "property": "magnetic ground state among collinear orders", "method": {"name": "r²SCAN", "program": "dft", "known_error": "On compounds of Ce, Yb and the actinides in our tests, it told rightly whether a magnet has a net moment or is an antiferromagnet in 29 of 41, and gave moments to 30 of 43 that have no magnetic order."}, "notes": ["The moments are spins alone, and a site's is that within a sphere whose radius is about 0.4 of its atom's shortest bond.", "A label such as O1 counts that element's sites, in the structure's order.", "The values with spin–orbit coupling rest on a further run, with no atom moved and the spins started along c. All the others leave it out.", "The polarisation is averaged over about 0.1 eV.", "Nearly all the compounds of Am from which the hull is built are copies of like elements' compounds, so a missing competing phase is likelier than usual.", "A partly filled 5f shell has several states in r²SCAN, and a calculation can end in one that is up to 0.1 eV per atom above the lowest, with another gap and another ranking of the magnetic orders. In our tests against measurement, r²SCAN bound trivalent americium too weakly, by about 0.8 eV for each Am atom, and tetravalent by 0.4. So it can make americium divalent where it really isn't.", "The moments on americium are the spins alone, without the orbital moment, which opposes the spin and is usually as large or larger. The real moments on americium, and their order, may be quite different, or they may vanish.", "The fillings of the 5f orbitals in these states weren't compared, so some of the difference between them may not be a coupling of the spins.", "r²SCAN can give a metal moments that are too large, or that the real one lacks, and can choose the wrong order."], "caution": "Some of these results are doubtful; see the notes after them.", "structure": {"cell": {"a": 10.035, "c": 9.548}, "sites": [["Am", "18f", 0.0489, 0.2572, 0.6555], ["Zr", "3a", 0, 0, 0], ["O", "18f", 0.0336, 0.2246, 0.401], ["O", "18f", 0.0403, 0.2007, 0.8917]], "relaxed_in": "r²SCAN", "starting_structure": "a guess, made by putting other elements into another crystal's structure, with its cell estimated from like compounds, by learned potentials and a fit to DFT's volumes"}, "values": {"magnetic_order": "ferromagnetic", "kind_of_order_is_decided_in_this_method": true, "net_moment_μB_per_formula_unit": 34.0, "magnetisation_T": 1.43, "site_moments_μB": {"Am": 5.12, "O1": -0.12, "O2": -0.04}, "spin_polarisation_at_fermi_level_percent": 100, "whole_band_gap_of_the_insulating_spin_eV": 4.33, "with_spin_orbit": {"sizes_of_spin_moments_μB": {"Am": 4.93}, "net_spin_moment_μB_per_formula_unit": 33.02}, "without_it_on_the_same_k_points": {"sizes_of_spin_moments_μB": {"Am": 5.12}, "net_spin_moment_μB_per_formula_unit": 34.0}, "list_of_orders": [{"order": "parallel spins", "energy_meV_per_magnetic_atom": 0}, {"order": "spins opposed in none of the Am–Am pairs at 3.65 Å and half at 3.70 Å", "energy_meV_per_magnetic_atom": 16.9}, {"order": "spins opposed in none of the Am–Am pairs at 3.65 Å and 1/3 at 3.70 Å", "energy_meV_per_magnetic_atom": 32}, {"order": "spins opposed in 2/3 of the Am–Am pairs at 3.65 Å and 1/3 at 3.70 Å", "energy_meV_per_magnetic_atom": 40}, {"order": "spins opposed in all of the Am–Am pairs at 3.65 Å and all at 3.70 Å", "energy_meV_per_magnetic_atom": 63}]}, "ground_state": {"method": "r²SCAN", "program": "dft", "energy_above_hull_meV_per_atom": 0}, "notes_on_the_results": {"notes": ["By their coarse meshes of k-points, the list's energies can be several meV off.", "This is the lowest state found from ten collinear starts. The list's distances and energies, per Am, are from rougher runs with fewer k-points, on the structure relaxed from parallel spins. With the two compared states relaxed and with the full k-points, the best other state of short period (spins opposed in none of the pairs at 3.65 Å and 1/3 at 3.70 Å) lies 30 meV per Am higher. An order that turns over less often, as with two layers up and two down, or unevenly, as with one spin in four, lies closer to parallel spins, at +15.1 meV per Am with the full k-points, but isn't counted as the best other state. The list leaves out further states, from +41 up.", "It is a half-metal, with its gap in the minority spin. r²SCAN puts the filled 5f levels of americium too high and the empty ones too low, which can close a gap, and then makes its magnetic order and spin polarisation unreliable. Such salts are usually insulators, so the real crystal may well have a gap."]}}